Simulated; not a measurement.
{"formula": "La11Mn3C18", "space_group": "R-3", "property": "spin–orbit splittings at the band edges", "method": {"name": "r²SCAN with spin–orbit coupling", "program": "dft", "known_error": "In our tests on 11 semiconductors with no atom heavier than tellurium, r²SCAN's split-off energies were typically 5% under the measured ones (in Carrier and Wei, arXiv:cond-mat/0403409), while its gaps are usually too narrow, and its spin splittings have had only one test against measurement (Sakano et al., arXiv:1205.3005)."}, "notes": ["The bands, and so the gap, were made self-consistent with spin–orbit coupling, with no atom moved.", "The crystal has an inversion, which with time reversal keeps every level twofold, so no band's spins are split.", "Coordinates of k are in the reciprocal axes of the conventional cell.", "The remaining notes are on the crystal's structure and ground state.", "In an intermetallic compound, boride, carbide or silicide of a transition metal, the gap in r²SCAN can be too wide as well as too narrow."], "values": {"r²SCAN_gap_without_the_coupling_eV": 0.5, "r²SCAN_gap_with_the_coupling_eV": 0.5, "valence_top_at": "near k = (0.08, 0, 0.52)", "conduction_bottom_at": "Γ", "valence_spin_splitting_meV": 0, "valence_spin_splitting_coefficient_α_eV_Å": 0, "conduction_spin_splitting_meV": 0, "conduction_spin_splitting_coefficient_α_eV_Å": 0}, "structure": {"cell": {"a": 15.227, "c": 15.966}, "sites": [["La", "6c", 0, 0, 0.1348], ["La", "6c", 0, 0, 0.3615], ["La", "18f", 0.0843, 0.2417, 0.419], ["La", "18f", 0.0889, 0.5151, 0.7474], ["La", "18f", 0.0899, 0.2421, 0.7512], ["Mn", "18f", 0.0039, 0.3285, 0.2498], ["C", "18f", 0.0434, 0.2477, 0.5849], ["C", "18f", 0.0471, 0.2387, 0.2492], ["C", "18f", 0.0486, 0.2532, 0.9164], ["C", "18f", 0.0661, 0.1611, 0.2489], ["C", "18f", 0.0823, 0.1873, 0.9163], ["C", "18f", 0.0841, 0.1877, 0.5849]], "relaxed_in": "r²SCAN", "starting_structure": "a measured one from the Crystallography Open Database"}, "ground_state": {"method": "r²SCAN", "program": "dft", "energy_above_hull_meV_per_atom": 0, "magnetic_order": "none"}, "notes_on_the_results": {"notes": ["Without the coupling, neither edge is a threefold level that lies clear of the other bands, so no split-off energy is given."]}, "run_times": {"this_property": ["r²SCAN+SOC single point with band energies (64 atoms, 3×3×3 k-mesh, with a search for the band edges over many further k-points): 2.3 min on 16 vCPUs (AMD EPYC)."]}}